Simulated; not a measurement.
{"formula": "Sr5Ag2", "space_group": "C2/c", "property": "plasma frequency and Fermi velocity", "method": {"name": "r²SCAN", "program": "The DFT code and BoltzTraP2 26.3.1", "known_error": "In our tests on 28 metals, its plasma frequencies missed the measured ones by 13% in the median and were mostly too high, most of all in the magnets Fe and FeSn, at 1.7 and 2.6 times the measured."}, "notes": ["BoltzTraP2 interpolated the bands from 746 irreducible k-points. The sums over the Fermi surface are at 300 K, without spin–orbit coupling. The plasma frequency is Drude's, unscreened. All electrons are taken to have one mean free path λ, which isn't calculated. Correlations that make electrons heavier are left out.", "These are the figures of the magnetic order that is given, and can change much with that order."], "caution": "The crystal's structure or ground state is in some doubt; see the notes after the results.", "structure": {"cell": {"a": 18.607, "b": 7.501, "c": 8.383, "beta": 97.6}, "sites": [["Sr", "4e", 0, 0.0754, 0.25], ["Sr", "8f", 0.0931, 0.4005, 0.9191], ["Sr", "8f", 0.216, 0.0812, 0.3138], ["Ag", "8f", 0.11, 0.2025, 0.5807]], "relaxed_in": "r²SCAN", "starting_structure": "a calculated one from the Alexandria database"}, "values": {"plasma_frequency_eV": 2.21, "rms_fermi_velocity_1e5_m_per_s": 3.03, "resistivity_times_mean_free_path_1e-16_ohm_m2": 32.6, "lowest_plasma_frequency_eV": 1.98, "highest_plasma_frequency_eV": 2.47, "resistivity_times_mean_free_path_along_best_axis_1e-16_ohm_m2": 27.5, "resistivity_times_mean_free_path_along_worst_axis_1e-16_ohm_m2": 38.0, "spin_polarisation_of_current_percent": -12}, "ground_state": {"method": "r²SCAN", "program": "dft", "energy_above_hull_meV_per_atom": 0, "magnetic_order": "ferromagnetic"}, "notes_on_the_results": {"notes": ["The plasma frequency is 2.47 eV along b, 2.16 at 25° from c and 1.98 at 7° from [101], with a root mean square of 2.21.", "The resistivity times λ is 27.5 × 10⁻¹⁶ Ω m² along b, 34.2 at 26° from [10−1] and 38.0 at 16° from [101], with a harmonic mean of 32.6.", "The mean plasma frequency is 1.47 eV for the majority spin and 1.65 eV for the minority spin, which add in squares. In these sums the two spins have 0.42 and 0.43 states per eV and atom, with root-mean-square velocities of 2.86 and 3.18 × 10⁵ m/s. With one relaxation time, the current's spin polarisation is 12%, in favour of the minority spin.", "The remaining notes are on the crystal's structure and ground state.", "DFT often gives a metal weak moments that the real one lacks, so this one's may not be real."]}, "run_times": {"this_property": ["r²SCAN single point with band energies, 8 runs (14 atoms, 162 k-points, spin-polarised): from 2.0 min (bands at 112 k-points) to 3.3 min (bands at 320 k-points) on 16 vCPUs (AMD EPYC), summing to 21 min.", "BoltzTraP2, band interpolation and Boltzmann transport, 4 runs (14 atoms): from 4 s (18 bands, 44 irreducible k-points) to 7 s (19 bands, 746 irreducible k-points) on 4 vCPUs (AMD EPYC), summing to 19 s.", "Together these used 5.6 vCPU-hours."]}}